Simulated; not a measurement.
{"formula": "Sr2CaPt2", "space_group": "P4/mbm", "property": "optical response and colour of a metal", "method": {"name": "r²SCAN", "program": "dft", "known_error": "In our tests on 21 metals, its reflectance near 633 nm missed the measured one by 4 percentage points in the median, but by 19 to 28 in copper, TiN and AuAl₂, and in an earlier test by 38 in VN."}, "notes": ["The spectrum is that of independent particles, without local fields or spin–orbit coupling. The free electrons' damping isn't calculated, but taken as 0.1 eV. The transitions between bands are smeared by 0.1 eV, and their lifetimes, which would smooth peaks and dips, are left out.", "A reflectance is a flat surface's at normal incidence, and the colour is that of its mirror reflection in daylight. They and ε are means over polarisations. The film is free-standing and has that mean ε, and the sunlight is AM1.5G. The sphere is far smaller than the wavelength, and a value for a range is a mean over photon energy. The dip is the lowest clear local minimum from 390 to 750 nm, and its place is only rough.", "The lowest plasmon is taken as the first energy at which ε₁ rises through zero with an ε₂ under 2, or under 5 if that zero is sharp. The strongest peak of energy loss can lie far higher."], "values": {"unscreened_plasma_energy_of_free_electrons_eV": 1.59, "least_unscreened_plasma_energy_over_polarisations_eV": 1.5, "polarisation_of_plasmon_and_onset": "none, as they are those of the mean ε", "lowest_plasmon_eV": 7.56, "interband_onset_eV": null, "reflectance_percent": {"450 nm": 42, "550 nm": 45, "633 nm": 45, "650 nm": 46}, "permittivity_at_633_nm": {"ε1": 0.89, "ε2": 13}, "dip_in_reflectance": {"wavelength_nm": 410, "reflectance_percent": 36}, "interband_ε2": {"0.5 eV": 43, "0.75 eV": 35, "1 eV": 23, "1.25 eV": 18, "1.5 eV": 25, "2 eV": 13, "3 eV": 7.8, "5 eV": 5.5}, "colour_CIELAB": {"L*": 73, "a*": -3, "b*": 3, "C*": 4}, "sunlight_absorbed_by_an_opaque_piece_percent": 50, "daylight_through_a_10_nm_film_percent": 34, "width_of_hyperbolic_range_eV": 0.0, "absorption_of_a_small_sphere_in_water_um2_per_um3": {"400 to 700 nm": 21, "700 to 1350 nm": 7.2}, "mean_interband_ε2_from_800_to_2500_nm": 28}, "structure": {"cell": {"a": 7.863, "c": 4.434}, "sites": [["Sr", "4g", 0.1659, 0.6659, 0], ["Ca", "2b", 0, 0, 0.5], ["Pt", "4h", 0.3743, 0.8743, 0.5]], "relaxed_in": "r²SCAN", "starting_structure": "a calculated one from the Alexandria database"}, "ground_state": {"method": "r²SCAN", "program": "dft", "energy_above_hull_meV_per_atom": 42, "magnetic_order": "none"}, "notes_on_the_results": {"notes": ["The free electrons' plasma energy is 1.59 eV (1.6 across c and 1.5 along c). The mean ε₁ first rises through zero at 0.18 eV, but with an ε₂ of 67 that is too damped to count as a plasmon. The lowest zero that is sharp, or has little loss, is the plasmon at 7.56 eV. By axis, the lowest plasmons are: 7.57 eV (a zero at 0.19 eV is too damped) across c and 7.18 eV (a zero at 0.15 eV is too damped) along c.", "Up to 8 eV, the mean ε₂ of the transitions between bands has local peaks of 44 at 0.6 eV and 28 at 1.4 eV. It is already over 1 at 0.3 eV, the lowest energy that is looked at, so no onset is given. A clear window, in which it stays under 1 just above the plasmon, is looked for only where the plasmon lies under 5 eV.", "At 633 nm, by axis, ε is −0.41 + 14i across c and 3.5 + 10i along c. Depending on the polarisation, it reflects 49% across c and 38% along c, a contrast of 11 points.", "Between 0.5 and 5 eV, a small sphere of it in water absorbs with its most prominent peak at 4.20 eV, where its cross-section for each volume is 66 μm² per μm³ and ε is −2.1 + 5.4i for the polarisation that absorbs most. By 5 eV that cross-section has risen further, to 94. The sphere's plasmon needs ε₁ near −3.5 and a small ε₂.", "From 2.16 eV to 2.98 eV, ε₁ is negative for one polarisation and positive for another, and that is the widest of several such stretches. But to count as hyperbolic it has to be larger in size than ε₂ in both, and no such range is 0.05 eV wide. Within that stretch it comes nearest at 2.56 eV, where ε is −3.7 + 11i across c and 3.3 + 10i along c."]}, "run_times": {"this_property": ["r²SCAN single point with independent-particle optics (10 atoms, 216 k-points, 192 bands, k·p interpolation between the k-points): 2.1 min on 4 vCPUs (AMD EPYC)."]}}